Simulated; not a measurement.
{"formula": "K2Ta3Cl9", "space_group": "C2/m", "property": "electric field gradients and quadrupole couplings", "method": {"name": "r²SCAN+rVV10", "program": "dft", "known_error": "In our tests on 74 crystals, 83 quadrupole couplings of various elements lay typically 10% from the measured ones, and within 25% four times in five, though small ones can be far off."}, "notes": ["The gradients are for atoms at rest. Vzz is the tensor's principal value of largest size. A coupling is the size of eQVzz/h, for the isotope's tabulated quadrupole moment Q (Stone, IAEA, INDC(NDS)-0833, 2021). A site's number counts its element's sites in the structure's order.", "Spin–orbit coupling is left out, which can move the gradients at and beside Ta. In our tests it moved some heavy elements' by next to nothing, and Bi's in Bi₂Se₃ by over half.", "The remaining notes are on the crystal's structure and ground state.", "The gap of a halide in r²SCAN+rVV10 is typically 25 to 35% too narrow, by our tests."], "caution": "Some of these results are doubtful; see the notes after them.", "structure": {"cell": {"a": 10.077, "b": 16.228, "c": 9.381, "beta": 115.63}, "sites": [["K", "8j", 0.1031, 0.1606, 0.3206], ["Ta", "4i", 0.3853, 0, 0.1341], ["Ta", "8j", 0.1359, 0.4115, 0.1417], ["Cl", "4g", 0, 0.2874, 0], ["Cl", "4i", 0.1717, 0, 0.6622], ["Cl", "4i", 0.2389, 0, 0.2992], ["Cl", "8j", 0.0257, 0.3934, 0.3274], ["Cl", "8j", 0.1905, 0.2017, 0.6752], ["Cl", "8j", 0.2003, 0.107, 0.9905]], "relaxed_in": "r²SCAN+rVV10", "starting_structure": "a measured one from the Crystallography Open Database"}, "values": {"sites": {"K": {"Vzz_1e21_V_per_m2": 1.33, "asymmetry": 0.99, "isotope": "39K", "quadrupole_coupling_size_MHz": 1.94, "highest_NQR_line_MHz": 1.11}, "Ta1": {"Vzz_1e21_V_per_m2": -26.8, "asymmetry": 0.01, "isotope": "181Ta", "quadrupole_coupling_size_MHz": 2051, "highest_NQR_line_MHz": 439}, "Ta2": {"Vzz_1e21_V_per_m2": -22.3, "asymmetry": 0.17, "isotope": "181Ta", "quadrupole_coupling_size_MHz": 1706, "highest_NQR_line_MHz": 365}, "Cl1": {"Vzz_1e21_V_per_m2": -9.24, "asymmetry": 0.85, "Vzz_axis": "at 87° to its shortest bond (to Ta)", "isotope": "35Cl", "quadrupole_coupling_size_MHz": 18.2, "highest_NQR_line_MHz": 10.2}, "Cl2": {"Vzz_1e21_V_per_m2": -8.97, "asymmetry": 0.86, "Vzz_axis": "at 89° to its shortest bond (to Ta)", "isotope": "35Cl", "quadrupole_coupling_size_MHz": 17.7, "highest_NQR_line_MHz": 9.89}, "Cl3": {"Vzz_1e21_V_per_m2": 11.0, "asymmetry": 0.21, "Vzz_axis": "towards a neighbouring Ta", "isotope": "35Cl", "quadrupole_coupling_size_MHz": 21.8, "highest_NQR_line_MHz": 11.0}, "Cl4": {"Vzz_1e21_V_per_m2": -9.4, "asymmetry": 0.76, "Vzz_axis": "at 89° to its shortest bond (to Ta)", "isotope": "35Cl", "quadrupole_coupling_size_MHz": 18.6, "highest_NQR_line_MHz": 10.1}, "Cl5": {"Vzz_1e21_V_per_m2": 9.65, "asymmetry": 0.13, "Vzz_axis": "towards a neighbouring Ta", "isotope": "35Cl", "quadrupole_coupling_size_MHz": 19.1, "highest_NQR_line_MHz": 9.56}, "Cl6": {"Vzz_1e21_V_per_m2": -9.09, "asymmetry": 0.86, "Vzz_axis": "at 87° to its shortest bond (to Ta)", "isotope": "35Cl", "quadrupole_coupling_size_MHz": 18.0, "highest_NQR_line_MHz": 10.0}}}, "ground_state": {"method": "r²SCAN+rVV10", "program": "dft", "energy_above_hull_meV_per_atom": 0, "magnetic_order": "none"}, "notes_on_the_results": {"notes": ["By Löwdin's projections, Cl3's p orbital along the axis of Vzz holds 1.75 electrons, and the two across it 1.94 each on average; Cl4's p orbital along the axis of Vzz holds 1.88 electrons, and the two across it 1.72 each on average; Cl5's p orbital along the axis of Vzz holds 1.77 electrons, and the two across it 1.94 each on average. These counts move charge from anions to cations, so they compare only between sites with like neighbours, and to about 0.03 electron. In our tests an imbalance of under 0.2 electron followed the gradient poorly.", "Where the asymmetry is near 1, Vzz's sign and axis say little."]}, "run_times": {"this_property": ["r²SCAN+rVV10 single point with electric field gradients (28 atoms, 4×4×4 k-mesh): 19 s on 16 vCPUs (AMD EPYC).", "r²SCAN+rVV10 single point (28 atoms, 4×4×4 k-mesh): 36 s on 16 vCPUs (AMD EPYC).", "Together these used 15 vCPU-minutes."]}}